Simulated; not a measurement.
{"formula": "Ce2BiON", "space_group": "I-4m2", "property": "relaxed structure and formation energy", "method": {"name": "r²SCAN", "program": "our DFT code", "known_error": "On compounds other than oxides and halides in our tests, it missed measured formation enthalpies by 0.06 eV per atom and volumes by 1.6% on average. Its competing phases and elements may have used any of our builds. Put on one zero, their energies agreed within 0.13 meV per atom in nine of ten, but about one magnetic run in fifty ended in another state."}, "notes": ["A learned potential took the relaxation's first steps, and DFT finished it. No distortion of lower symmetry was looked for, except any that an order of spins or orbitals brings, so the crystal may be unstable against one.", "The values with spin–orbit coupling rest on a further run, with no atom moved and the spins started along c. All the others leave it out. In our tests on six compounds, our DFT code and VASP differed by 0.01 eV per atom on average in the coupling's effect on the formation energy.", "The hull is built from a list of measured and predicted phases of these elements, in the same method. Most of those were relaxed by a learned potential and then loosely by DFT, which in a few left the potential's cell as it was.", "Without spin–orbit coupling, which lowers free atoms of Tl, Pb, Bi and Po, the cohesive energy is too high.", "The states at the Fermi level are averaged over about 0.1 eV.", "The formation energy is relative to fcc Ce, rhombohedral Bi, O₂ molecules and N₂ molecules.", "Our list of phases has no other structure of this formula, so none was compared.", "r²SCAN leaves the 4f electron of trivalent Ce at the Fermi level, which can make an insulator a metal. A partly filled 4f shell has several states in r²SCAN, and a calculation can end in one that is up to 0.1 eV per atom above the lowest.", "The moment on Ce is the spin alone, without the orbital moment, which opposes the spin and is usually larger."], "caution": "Some of these results are doubtful; see the notes after them.", "values": {"formation_energy_eV_per_atom": -2.178, "energy_above_hull_meV_per_atom": 0, "cohesive_energy_eV_per_atom": 5.75, "band_gap_eV": 0.0, "states_at_fermi_level_per_eV_per_atom": 0.45, "unenhanced_sommerfeld_coefficient_mJ_per_K2_per_mol_of_atoms": 1.06, "density_g_per_cm3": 8.09, "volume_Å3_per_atom": 21.32, "magnetic_order": "antiferromagnetic", "kind_of_order_is_decided_in_this_method": true, "net_moment_μB_per_formula_unit": 0.0, "formation_energy_with_spin_orbit_eV_per_atom": -2.194, "band_gap_with_spin_orbit_eV": 0.0, "states_at_fermi_level_with_spin_orbit_per_eV_per_atom": 0.48, "dimensions_of_bonding": 3, "is_polar": false, "nearest_neighbours_Å": {"Ce–N": 2.3, "Ce–O": 2.3, "Ce–Bi": 3.58}, "neighbours": {"Ce": "2 O at 2.30 Å, 2 N at 2.30 Å, 4 Bi at 3.58 Å and 4 Ce at 3.63 Å", "Bi": "8 Ce at 3.58 Å", "O": "4 Ce at 2.30 Å", "N": "4 Ce at 2.30 Å"}, "lowest_mixture_of_other_formulas": [{"formula": "Ce2BiN2", "space_group": "I4/mmm", "share_of_atoms": 0.5, "formation_energy_eV_per_atom": -1.48, "structure_is_by_analogy": true}, {"formula": "Ce2BiO2", "space_group": "I4/mmm", "share_of_atoms": 0.5, "formation_energy_eV_per_atom": -2.866, "structure_is_from": "the Materials Project"}], "energy_above_that_mixture_meV_per_atom": -5}, "structure": {"cell": {"a": 4.006, "c": 13.286}, "sites": [["Ce", "4e", 0, 0, 0.3353], ["Bi", "2a", 0, 0, 0], ["O", "2c", 0, 0.5, 0.25], ["N", "2d", 0, 0.5, 0.75]], "relaxed_in": "r²SCAN", "before_relaxation": {"source": "a calculated one from the Alexandria database", "space_group": "I-4m2", "cell": {"a": 4.015, "c": 13.21}, "sites": [["Ce", "4e", 0, 0, 0.3361], ["Bi", "2a", 0, 0, 0], ["O", "2c", 0, 0.5, 0.25], ["N", "2d", 0, 0.5, 0.75]]}}, "notes_on_the_results": {"notes": ["Through its 2 O and 2 N, Ce shares edges with 4 Ce, and corners with 4 Ce (Ce–N/O–Ce 121°). That count leaves out Bi.", "The relaxed crystal is itself among the listed phases, one from Alexandria.", "DFT often gives a metal weak moments that the real one lacks, so this one's may not be real."]}, "run_times": {"relaxation_and_ground_state": ["The learned potential PET-MAD, first guess at the structure, which DFT may not use (5 atoms): 13 s on 4 vCPUs (Intel Xeon).", "Our DFT code, r²SCAN single point, 11 runs: from 11 s (5 atoms, 400 k-points, light settings) to 58 s (5 atoms, 864 k-points, spin-polarised) on 4 vCPUs (Intel Xeon), summing to 5.9 min.", "Our DFT code, r²SCAN single point (10 atoms, 432 k-points, spin-polarised): 7 s on 16 vCPUs (AMD EPYC).", "Our DFT code, r²SCAN relaxation (5 atoms, 400 k-points, spin-polarised, 4 steps): 46 s on 4 vCPUs (Intel Xeon).", "Our DFT code, r²SCAN relaxation, 2 runs (spin-polarised): 29 s (5 atoms, 864 k-points, 6 steps) and 44 s (10 atoms, 432 k-points, 5 steps) on 16 vCPUs (Intel Xeon).", "Our DFT code, r²SCAN single point with band energies (10 atoms, 432 k-points, bands at 123 k-points, spin-polarised): 46 s on 16 vCPUs (Intel Xeon).", "Our DFT code, r²SCAN single point with density of states (10 atoms, 147 k-points, 1,176-point k-mesh for the density of states, spin-polarised): 18 s on 16 vCPUs (Intel Xeon).", "Our DFT code, r²SCAN+SOC single point with density of states (10 atoms, 147 k-points, 1,176-point k-mesh for the density of states): 26 s on 16 vCPUs (AMD EPYC).", "Together these used 73 vCPU-minutes."]}}